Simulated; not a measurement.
{"what": "The passage of one Na atom through monolayer 1T-SnS₂ with no defect.", "series": ["Metals through monolayer 1T-SnS₂ with no defect (the metal changes)", "Na through openings in monolayer 1T-SnS₂ (the opening changes)", "Na through sheets with no defect (the sheet changes)"], "method": "Plane-wave PAW DFT in our DFT code, with a smooth cutoff about 330 eV, Gaussian smearing of 0.01 eV, a dipole correction and a search for lower electronic states at each minimum and top. Structures, and every value that names no other method, are from r²SCAN+rVV10 on Γ alone, at its own lattice constant. The values of HSE06+rVV10, rev-vdW-DF2, RPBE are single points at those structures, and not their own minima or saddles. HSE06's rVV10 has our DFT code's own fitted damping. RPBE has no dispersion. Each value under energies includes the change that r²SCAN+rVV10 gave on a Γ-centred 3×3 k-mesh. The periodic cell is neutral, with one guest, and the sheet free-standing, with no substrate, metal film or field. Energies are static, with no zero-point or thermal terms, and with collinear spin and no spin–orbit coupling.", "search": "The learned potential PET-MAD-S 1.6 proposed the structures: it dropped the atom on up to ten spots of each face (or of one, where they're alike) and put it at 16 random places in the sheet, all within 2.4 Å of the cell's middle, and relaxed 15 ways through, of which 2 had their minima relaxed in DFT. The minima and tops given here were then relaxed in r²SCAN+rVV10, with every atom free and the cell fixed, the tops by a climbing elastic band. The atom was also dropped on any of the usual sites that those lacked in r²SCAN+rVV10 itself. The path is the lowest over all those hops, which may be joined through copies by symmetry. Hops that looked far lower than the highest weren't climbed. No path was tried on which the atom stays behind in place of one of the sheet's, so a lower route may exist. The landings and the path were chosen on the coarser k-mesh. In choosing the deepest minimum, one more within 0.15 eV of the lowest was also compared on the finer one.", "lab_check": "The barriers are unchecked, as we found no measured one for a metal's passage through a known opening. Against related measurements, mostly on supported sheets or bulk crystals, r²SCAN+rVV10 missed two of our marks. Taking a top under the free atom's energy plus 0.3 eV as passable, it gave 4 of 5 reported outcomes (3 of them inferred with DFT's help), but not the only one that was blocked, Au at bilayer silica. For K on graphene it gave a binding 46% (0.46 eV) stronger, and a height just over 7% lower, than those on graphite, against marks of 25% and 7%. It met our marks on 6 bond lengths in graphene's holes (1.2% off on average; 4 are EXAFS fits of N-doped carbon powders) and on adatoms' sites and magnetism (5 of 6 right, but not Co's site).", "known_errors": "The search can miss a lower path or minimum. A second one, with other random starts and twice the effort, moved 5 of 58 random cases' barriers by over 0.1 eV: one down by 0.4 eV (53%), and four up by 8 to 14%. Another learned potential led DFT to a barrier over 0.1 eV lower in 2 of 27 (by 4 to 5%), and to such a deeper minimum in 1 of 28 (by 7% of its binding). Cells about twice as large moved 10 barriers by 0.05 eV on average (1.5% of their mean, but 45% of the smallest), and their binding energies by up to 7%, though the cases that depend most on the k-mesh weren't among them. In 4 cases VASP, on the same structures, differed by up to 0.02 eV in the barrier (at most 8%) and up to 0.13 eV in the binding energy (29% of that one).", "definitions": "A minimum counts if the guest has pulled none of the sheet's atoms from its place, or else only where no other was found. A landing is the lowest such one that an atom dropped from that side relaxed into, which can lie within the sheet, or at which the proposed paths stopped at over 2.0 Å from the middle on that side, if the way from there has the same top. A barrier is the path's top over that landing, so it leaves out the energy to get away again afterwards. The binding energy is the free atom's and the empty sheet's, less that of the deepest minimum that counts, which needn't lie on the path. A height is over the sheet's middle plane, as that lies about the atom. The solid metal is bcc Na. An atom is out of its place if it has lost over half of its bonds or, except at a landing, if the guest has taken its site. Such exchanges weren't searched for, and can lie much deeper.", "empty_sheet": {"cell": "Sn16S32", "unstrained_lattice_constant_A": 3.655, "faces_are_alike": true, "widest_straight_channel_radius_to_the_nuclei_A": 1.21, "cell_moment_muB": {"r²SCAN+rVV10": 0.0, "HSE06+rVV10": 0.0, "rev-vdW-DF2": 0.0, "RPBE": 0.0}, "highest_filled_and_lowest_empty_level_from_the_upper_vacuum_eV": {"r²SCAN+rVV10": [-7.16, -5.14], "HSE06+rVV10": [-7.49, -4.97]}}, "free_atom_moment_muB": {"r²SCAN+rVV10": 1.0, "HSE06+rVV10": 1.0, "rev-vdW-DF2": 1.0, "RPBE": 1.0}, "energies": {"barrier_from_above_eV": {"r²SCAN+rVV10": 4.02, "HSE06+rVV10": 4.01, "rev-vdW-DF2": 3.55, "RPBE": 3.28}, "binding_energy_eV": {"r²SCAN+rVV10": 2.37, "HSE06+rVV10": 2.2, "rev-vdW-DF2": 2.29, "RPBE": 1.98}, "top_over_the_free_atom_eV": {"r²SCAN+rVV10": 1.65, "HSE06+rVV10": 1.81, "rev-vdW-DF2": 1.26, "RPBE": 1.3}, "deepest_minimum_over_the_solid_metal_eV": {"r²SCAN+rVV10": -1.24}, "top_over_the_solid_metal_eV": {"r²SCAN+rVV10": 2.78}}, "agreement": {"barrier_from_above": "The 4 functionals span 0.74 eV (18% of r²SCAN+rVV10's value), and agree on the sign.", "binding_energy": "The 4 functionals span 0.39 eV (16% of r²SCAN+rVV10's value), and agree on the sign.", "top_over_the_free_atom": "The 4 functionals span 0.55 eV (33% of r²SCAN+rVV10's value), and agree on the sign."}, "rates": {"about": "log₁₀ of the passages a second of an atom at the upper landing, by Arrhenius's law with an assumed, and not calculated, attempt frequency of 10¹³ per second. It leaves out getting away on the far side, and the atom's leaving by easier ways.", "at_100_C": {"r²SCAN+rVV10": -41.3, "HSE06+rVV10": -41.2, "rev-vdW-DF2": -34.9, "RPBE": -31.3, "spread_in_decades": 10.0}, "at_400_C": {"r²SCAN+rVV10": -17.1, "HSE06+rVV10": -17.0, "rev-vdW-DF2": -13.6, "RPBE": -11.6, "spread_in_decades": 5.5}}, "landing_from_above": {"height_A": 3.3, "nearest_neighbours_A": {"S": [2.77, 2.77, 2.77]}, "guest_hirshfeld_moment_muB": 0.01, "guest_bader_charge_e": 0.9, "largest_move_of_a_sheet_atom_A": 0.05, "cell_moment_muB": {"r²SCAN+rVV10": 1.0, "HSE06+rVV10": 1.0, "rev-vdW-DF2": 1.0, "RPBE": 1.0}, "about_the_moments": "On the finer k-mesh r²SCAN+rVV10 gives the cell 0.77 μB, so these moments, and the splitting of any levels, come partly from the coarser one.", "highest_filled_and_lowest_empty_level_from_the_upper_vacuum_eV": {"r²SCAN+rVV10": [-4.46, -4.36], "HSE06+rVV10": [-4.49, -4.21]}}, "top_of_the_path": {"height_A": 0.52, "nearest_neighbours_A": {"S": [2.63, 2.71, 2.72, 2.8, 2.88], "Sn": [2.71, 2.84, 3.17]}, "guest_hirshfeld_moment_muB": 0.0, "guest_bader_charge_e": 0.83, "sheet_bonds_opened": ["S–Sn from 2.57 to 4.65 Å", "S–Sn from 2.57 to 4.98 Å", "S–Sn from 2.57 to 3.60 Å", "S–Sn from 2.57 to 3.80 Å"], "largest_move_of_a_sheet_atom_A": 1.98, "cell_moment_muB": {"r²SCAN+rVV10": 1.0, "HSE06+rVV10": 1.0, "rev-vdW-DF2": 1.0, "RPBE": 1.0}, "about_the_moments": "On the finer k-mesh r²SCAN+rVV10 gives the cell 0.31 μB, so these moments, and the splitting of any levels, come partly from the coarser one.", "highest_filled_and_lowest_empty_level_from_the_upper_vacuum_eV": {"r²SCAN+rVV10": [-5.29, -5.17], "HSE06+rVV10": [-5.32, -5.01]}, "energy_of_bending_the_sheet_alone_eV": 3.45}, "path": {"about": "From above to below, in r²SCAN+rVV10, without the finer mesh. Energies count from the landing from above, and the images' include the smearing's entropy.", "steps": [{"minimum_eV": 0.0, "height_A": 3.3, "nearest_neighbours_A": {"S": [2.77, 2.77, 2.77]}}, {"hop": "climbed", "top_eV": 3.82, "images_height_A": [3.3, 3.46, 3.31, 2.39, 0.52, -0.75, -2.65, -3.43, -3.38], "images_eV": [0.0, 0.13, 0.62, 2.64, 3.82, 3.21, 2.04, 1.01, 0.05], "images_cell_moment_muB": [1.0, 1.0, 1.0, 1.0, 1.0, 1.0, 1.0, 1.0, 1.0]}, {"minimum_eV": 0.05, "height_A": -3.38, "nearest_neighbours_A": {"S": [2.77, 2.77, 2.8]}}, {"hop": "not climbed, as it looked far lower than the highest"}, {"minimum_eV": 0.0, "height_A": -3.3, "nearest_neighbours_A": {"S": [2.77, 2.77, 2.77]}}], "higher_paths_tops_eV": [3.88]}, "structures": {"about": "Cartesian positions in Å, from r²SCAN+rVV10, of the guest and of 24 of the sheet's atoms about its way.", "cell": [[14.62, 0.0, 0.0], [-7.31, 12.662, 0.0], [0.0, 0.0, 17.0]], "empty": ["Sn -0.91 1.58 0.00", "S 0.91 0.53 1.46", "S -0.91 -0.53 -1.46", "S -0.91 3.69 1.46", "S -2.74 2.64 -1.46", "Sn 2.74 -4.75 0.00", "Sn 0.91 -1.58 0.00", "S 2.74 -2.64 1.46", "S 0.91 -3.69 -1.46", "Sn 2.74 1.58 0.00", "S 4.57 0.53 1.46", "S 2.74 -0.53 -1.46", "Sn 0.91 4.75 0.00", "S 2.74 3.69 1.46", "S 0.91 2.64 -1.46", "Sn 4.57 -1.58 0.00", "S -4.57 -2.64 1.46", "Sn -4.57 1.58 0.00", "S -2.74 0.53 1.46", "S -4.57 -0.53 -1.46", "Sn -0.91 -4.75 0.00", "Sn -2.74 -1.58 0.00", "S -0.91 -2.64 1.46", "S -2.74 -3.69 -1.46"], "landing_from_above": ["Na -0.91 -0.53 3.30", "Sn -0.91 1.60 -0.03", "S 0.89 0.51 1.47", "S -0.91 -0.53 -1.46", "S -0.91 3.68 1.47", "S -2.73 2.65 -1.47", "Sn 2.74 -4.75 0.01", "Sn 0.93 -1.59 -0.03", "S 2.73 -2.63 1.47", "S 0.93 -3.69 -1.47", "Sn 2.78 1.60 -0.03", "S 4.59 0.52 1.47", "S 2.74 -0.54 -1.47", "Sn 0.92 4.75 0.01", "S 2.75 3.71 1.47", "S 0.90 2.65 -1.47", "Sn 4.58 -1.58 0.01", "S -4.55 -2.63 1.47", "Sn -4.61 1.60 -0.03", "S -2.72 0.51 1.47", "S -4.57 -0.54 -1.46", "Sn -0.91 -4.79 -0.03", "Sn -2.76 -1.59 -0.03", "S -0.91 -2.61 1.47", "S -2.76 -3.69 -1.46"], "top_of_the_path": ["Na -0.32 -0.35 0.45", "Sn -1.27 1.84 -1.09", "S 1.24 0.55 2.60", "S -1.11 -0.41 -2.14", "S -1.06 3.48 0.97", "S -3.10 2.95 -2.15", "Sn 2.74 -4.81 0.13", "Sn 1.54 -1.72 1.87", "S 3.39 -3.11 2.23", "S 1.01 -3.62 -1.13", "Sn 2.77 1.48 0.70", "S 4.85 0.49 1.84", "S 2.38 -0.84 -0.41", "Sn 0.89 4.68 -0.16", "S 2.64 3.87 1.59", "S 1.05 2.47 -1.50", "Sn 4.69 -1.64 0.41", "S -4.39 -2.45 1.05", "Sn -4.76 1.68 -0.50", "S -2.76 0.59 0.71", "S -4.95 -0.46 -2.02", "Sn -0.78 -4.65 0.19", "Sn -3.00 -1.41 -0.88", "S -0.69 -2.63 1.87", "S -2.59 -3.73 -1.60"]}, "run_times": ["relaxation with r²SCAN+rVV10 in our DFT code (3 atoms): 7 s on 8 vCPUs (AMD EPYC).", "starting structures, relaxed by the learned potential PET-MAD-S 1.6 (48 atoms): 23 s on 4 vCPUs (AMD EPYC).", "r²SCAN+rVV10 relaxations in our DFT code, with searches for lower electronic states, 6 runs (48 to 49 atoms): 19 to 68 s each on 16 vCPUs (AMD EPYC).", "a search for resting places and paths, by the learned potential PET-MAD-S 1.6 (49 atoms): 561 s on 8 vCPUs (Intel Xeon).", "r²SCAN+rVV10 climbing elastic band in our DFT code, with a search for lower electronic states at its top, 2 runs (49 atoms): 266 to 342 s each on 16 vCPUs (AMD EPYC).", "single points in our DFT code, with searches for lower electronic states, by r²SCAN+rVV10, rev-vdW-DF2, RPBE, 5 runs (1 to 49 atoms): 23 to 241 s each on 16 vCPUs (AMD EPYC, Intel Xeon 6975P-C).", "HSE06+rVV10 single point in our DFT code, started from r²SCAN+rVV10's, with searches for lower electronic states, 3 runs (1 to 49 atoms): 13 to 30 s each on one H200.", "HSE06+rVV10 single point in our DFT code, started from r²SCAN+rVV10's, with searches for lower electronic states (49 atoms): 16 s on one H100.", "single points in our DFT code, with searches for lower electronic states, by r²SCAN+rVV10 (48 atoms): 17 s on 16 vCPUs (AMD EPYC).", "r²SCAN+rVV10 relaxation of the solid metal in our DFT code (1 atoms): 6 s on 8 vCPUs (AMD EPYC)."]}